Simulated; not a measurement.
{"formula": "K2NaAgF6", "space_group": "Fm-3m", "property": "magnetic ordering temperature, exchange couplings and magnons", "method": {"name": "r²SCAN fit to collinear orders' energies, with a classical Monte Carlo", "program": "The DFT code and UppASD 6.0.2", "known_error": "Our tests had too few crystals with such spins to give its error."}, "notes": ["These values belong to the calculated collinear order, which may well not be the real one, and another order would have others.", "The couplings are from the energies of collinear orders, with the relaxed crystal held. 10 runs were made, in cells of up to 40 atoms. The k-meshes have 16 to 36 points.", "The model leaves out anisotropy, which can hold a collinear order against a small gain.", "The Curie–Weiss temperature is much rougher than an ordering temperature, and can have the wrong sign where couplings compete.", "A coupling's neighbours are the number of such pairs that an atom of its first site has, on average.", "With the same couplings, quantum spins S would have mean-field and Curie–Weiss temperatures (S + 1)/S times as large as these classical ones.", "The remaining notes are on the crystal's structure and ground state.", "r²SCAN can choose the wrong magnetic order, or give one to a crystal that really has none."], "caution": "Some of these results are doubtful; see the notes after them.", "structure": {"cell": {"a": 8.495}, "sites": [["K", "8c", 0.25, 0.25, 0.25], ["Na", "4a", 0, 0, 0], ["Ag", "4b", 0.5, 0.5, 0.5], ["F", "24e", 0.2575, 0, 0]], "relaxed_in": "r²SCAN", "starting_structure": "a calculated one from the Open Quantum Materials Database"}, "values": {"neel_temperature_K": null, "mean_field_temperature_K": null, "curie_weiss_temperature_K": -40, "model_keeps_the_order": false, "magnon_bandwidth_meV": null, "mean_spins_with_what_they_induce_μB": {"Ag": 2.0}, "chief_couplings": [{"pair": "Ag–Ag", "distance_Å": 6.01, "neighbours": 12, "spins": "67% opposed", "J_meV": -0.82}, {"pair": "Ag–Ag", "distance_Å": 8.49, "neighbours": 6, "spins": "parallel", "J_meV": -0.09}]}, "ground_state": {"method": "r²SCAN", "program": "dft", "energy_above_hull_meV_per_atom": 0, "magnetic_order": "antiferromagnetic"}, "notes_on_the_results": {"notes": ["They are fitted to E = −Σ J e·e over pairs of unit vectors, so a positive J favours parallel spins. There are 2 couplings, out to 8.5 Å, which take in those of longer bonds. The fit misses the energies by 0.01 meV per spin, where those energies span 6.7 meV per spin. Divalent silver is like divalent copper, for which KCuF₃ came out over four times too warm, and it has hardly been tested here. One of the orders lies 0.17 meV per spin below the calculated order.", "All of one atom's couplings add up to: Ag +2.77 meV. In such a sum each counts as positive where it favours this order. In the model, parallel spins lie 6.6 meV per spin above this order, with the structure held.", "Cooled in UppASD, the model ends in another collinear order, 0.17 meV per spin below this order. That gain is 10.9% of the cooled state's energy. In that state the Ag–Ag pairs at 6.01 Å that are opposed in this order have a mean cosine of −0.50, and the Ag–Ag pairs at 6.01 Å that are parallel in this order have a mean cosine of 0.00.", "In a classical Monte Carlo (UppASD) the cooled state orders at 4.5 K, against 12 K in mean field. Since that state isn't the collinear order that was calculated, neither of its temperatures is given as a value.", "The remaining notes are on the crystal's structure and ground state.", "Without a U, the gap in r²SCAN of a compound with moments on an open d shell can be several times too narrow."]}, "run_times": {"this_property": ["r²SCAN single point, 6 runs (spin-polarised): from 20 s (20 atoms, 32 k-points) to 42 s (40 atoms, 16 k-points) on 4 vCPUs (Intel Xeon), summing to 2.9 min.", "r²SCAN single point, 4 runs (40 atoms, 16 k-points, spin-polarised): 17 to 18 s each on 16 vCPUs (Intel Xeon), summing to 71 s.", "UppASD, classical Heisenberg Monte Carlo temperature scan with the model's ground state (2 spins and 18 couplings per cell, supercells of some thousands of spins): 23 s on 16 vCPUs (Intel Xeon).", "Together these used 37 vCPU-minutes."]}}